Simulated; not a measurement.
{"formula": "RuRh2Pt9", "space_group": "P4/mmm", "property": "magnetic ground state among collinear orders", "method": {"name": "r²SCAN", "program": "dft", "known_error": "On metals with no moment on V to Ni or in an f shell in our tests, it told rightly whether a magnet has a net moment or is an antiferromagnet in 4 of 7, gave moments to 7 of 18 that have no magnetic order, and made weak magnets' moments several times too large. Its competing phases and elements may have used any of our builds. Put on one zero, their energies agreed within 0.13 meV per atom in nine of ten, but about one magnetic run in fifty ended in another state."}, "notes": ["The moments are spins alone, and a site's is that within a sphere whose radius is about 0.4 of its atom's shortest bond.", "A label such as Pt4 counts that element's sites, in the structure's order.", "The values with spin–orbit coupling rest on a further run, with no atom moved and the spins started along c. All the others leave it out.", "The magnetic orders were compared without spin–orbit coupling, which is strong on Ru, and can change which is lowest.", "r²SCAN can give a metal moments that are too large, or that the real one lacks, and can choose the wrong order."], "caution": "Some of these results are doubtful; see the notes after them.", "structure": {"cell": {"a": 3.914, "c": 11.71}, "sites": [["Ru", "1a", 0, 0, 0], ["Rh", "2g", 0, 0, 0.3345], ["Pt", "1c", 0.5, 0.5, 0], ["Pt", "2e", 0, 0.5, 0.5], ["Pt", "2h", 0.5, 0.5, 0.3328], ["Pt", "4i", 0, 0.5, 0.1656]], "relaxed_in": "r²SCAN", "starting_structure": "a calculated one from the Alexandria database"}, "values": {"magnetic_order": "antiferromagnetic", "kind_of_order_is_decided_in_this_method": true, "net_moment_μB_per_formula_unit": 0.0, "site_moments_μB": {"Ru": [1.71, -1.71], "Rh": [0.48, -0.48], "Pt4": [0.07, -0.07, 0.0]}, "with_spin_orbit": {"sizes_of_spin_moments_μB": {"Ru": 1.53, "Rh": 0.05}}, "without_it_on_the_same_k_points": {"sizes_of_spin_moments_μB": {"Ru": 1.67, "Rh": 0.2}}, "list_of_orders": [{"order": "the ground state's order (spins opposed in 2/5 of the Rh–Rh pairs at 3.90 Å and none of the Rh–Ru pairs at 3.92 Å)", "energy_meV_per_magnetic_atom": -64}, {"order": "spins opposed in 3/5 of the Rh–Rh pairs at 3.90 Å and all of the Rh–Ru pairs at 3.92 Å (0.2 μB on Rh)", "energy_meV_per_magnetic_atom": -60}, {"order": "spins opposed in 4/5 of the Rh–Rh pairs at 3.90 Å and none of the Rh–Ru pairs at 3.92 Å (1.3 μB on Ru and 0.6 μB on Rh)", "energy_meV_per_magnetic_atom": -7.7}, {"order": "parallel spins (1.1 μB on Ru and 0.3 μB on Rh)", "energy_meV_per_magnetic_atom": 0}, {"order": "spins opposed in all of the Rh–Rh pairs at 3.90 Å and none of the Rh–Ru pairs at 3.92 Å (0.5 μB on Ru and 0.2 μB on Rh)", "energy_meV_per_magnetic_atom": 27}]}, "ground_state": {"method": "r²SCAN", "program": "dft", "energy_above_hull_meV_per_atom": 24}, "notes_on_the_results": {"notes": ["By their coarse meshes of k-points, the list's energies can be several meV off.", "Spins are opposed in half of the Ru–Ru pairs at 3.91 Å and in all at 5.54 Å. The spins form alternating (100) layers, 3.9 Å apart.", "This is the lowest state found from seven collinear starts. The list's distances and energies, per Ru, are from rougher runs with fewer k-points, on the structure relaxed from parallel spins. With the two compared states relaxed and with the full k-points, this state lies 68 meV per Ru below the state that parallel spins led to. The list leaves out further states, from −6.8 up."]}}